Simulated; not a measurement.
{"formula": "Ba2CaCuNi2F14", "space_group": "Cc", "property": "refractive index and optical absorption", "method": {"name": "r²SCAN+U by independent particles, moved to HSE06's gap, without excitons, local fields, phonons or spin–orbit coupling", "program": "dft", "known_error": "We have no test on magnets, and in our tests on 54 other crystals with direct gaps over 1.2 eV, it missed the refractive index measured below the gap by 3% on average."}, "notes": ["HSE06 can hold up moments and open a false gap in a compound that is really a metal, as many with one d electron or a mixed valence are.", "The onsets share the error of HSE06's gap. In our tests on 44 magnetic insulators of 3d metals, HSE06 missed the measured gap, mostly an edge of absorption, by 0.7 eV on average, and was usually too wide.", "Coordinates of k are in the reciprocal axes of the conventional cell.", "The remaining notes are on the crystal's structure and ground state.", "r²SCAN+U can choose the wrong magnetic order, or give one to a crystal that really has none."], "caution": "Some of these results are doubtful; see the notes after them.", "values": {"refractive_index_at_long_wavelengths": 1.95, "electronic_permittivity": 3.79, "refractive_index_at_589_nm": 1.54, "refractive_index_at_589_nm_by_polarisation": {"along b": 1.32, "at 27° from c": 1.6, "at 29° from a": 1.73}, "birefringence_at_long_wavelengths": 0.349, "birefringence_at_589_nm": 0.407, "abbe_number": null, "onset_of_direct_absorption_at_1_per_μm_eV": 1.31, "onset_above_band_gap_eV": 0.07, "onset_of_direct_absorption_at_10_per_μm_eV": 1.31, "direct_absorption_at_589_nm_per_μm": 6.8, "efficiency_of_an_ideal_solar_cell_0.5_μm_thick_by_direct_absorption_percent": 26.6}, "structure": {"cell": {"a": 13.505, "b": 5.281, "c": 14.684, "beta": 92.4}, "sites": [["Ba", "4a", 0, 0.0245, 0], ["Ba", "4a", 0.1043, 0.4609, 0.7578], ["Ca", "4a", 0.2969, 0.0679, 0.1236], ["Cu", "4a", 0.2995, 0.008, 0.3768], ["Ni", "4a", 0.1849, 0.499, 0.5006], ["Ni", "4a", 0.4153, 0.4945, 0.7554], ["F", "4a", 0.0406, 0.0432, 0.2977], ["F", "4a", 0.0527, 0.4703, 0.4479], ["F", "4a", 0.14, 0.2843, 0.1036], ["F", "4a", 0.1695, 0.2087, 0.5808], ["F", "4a", 0.1933, 0.1892, 0.9241], ["F", "4a", 0.2227, 0.3013, 0.3912], ["F", "4a", 0.2389, 0.0451, 0.7611], ["F", "4a", 0.2913, 0.4496, 0.2169], ["F", "4a", 0.3189, 0.4293, 0.0397], ["F", "4a", 0.3601, 0.0665, 0.492], ["F", "4a", 0.3777, 0.2891, 0.86], ["F", "4a", 0.4103, 0.2137, 0.3299], ["F", "4a", 0.4272, 0.2155, 0.6801], ["F", "4a", 0.4602, 0.2804, 0.1595]], "relaxed_in": "r²SCAN+U (U = 2.4 eV on Ni)", "starting_structure": "a calculated one from the Alexandria database"}, "ground_state": {"method": "r²SCAN+U", "program": "dft", "energy_above_hull_meV_per_atom": 5, "magnetic_order": "ferrimagnetic", "kind_of_order_is_decided_in_this_method": false}, "notes_on_the_results": {"notes": ["Every transition is moved up by 0.87 eV, which makes the least direct gap 1.31 eV, as in HSE06. The band gap in HSE06 is 1.24 eV, and without phonons nothing is absorbed between the two.", "The transition across r²SCAN+U's least direct gap, at a point near k = (0.53, 0.3, −0.06), is weak: its Kane energy 2|p|²/m is 0.07 eV, as a mean over polarisations. That is summed over the 2 transitions within about 0.03 eV of the lowest. No transition at that point up to 3.0 eV higher has a mean Kane energy of 1 eV. But absorption is strong just above that gap, so the transition across the least direct gap doesn't describe the edge.", "Up to 8 eV, the mean ε₂, smoothed by 0.1 eV, has peaks of 1.2 at 1.9 eV, 1.4 at 5.7 eV and 0.84 at 7.5 eV.", "Light of 589 nm lies above the direct gap, so the index there is the real part of a complex one, which we haven't tested and which can change fast with the wavelength. The mean index doesn't rise from 656 nm to 486, where it is 1.75 and 1.66, so it has no Abbe number.", "Sunlight (AM1.5G) offers 38.0 mA/cm² above the band gap of 1.24 eV, of which a film 500 nm thick on a mirror, with no reflection at its front, absorbs 30.7 by direct transitions. With only the radiative loss of a perfect absorber with that gap, a film's efficiency would be 26.6%. That is as uncertain as the absorption near the edge.", "The shift exceeds the gap that it corrects, so the strength of the absorption near the edge is uncertain. Where that absorption is strong, the index is uncertain too, even at long wavelengths. In a magnet one shift for all transitions is crude, and those within an ion's own shell, which colour many such crystals, are missing.", "The remaining notes are on the crystal's structure and ground state.", "The crystal's relaxation began in space group P1 with 40 atoms in the primitive cell, and ended within 0.03 Å of the higher symmetry of space group Cc.", "The magnetic order is undecided, since the lowest states are too close to rank with confidence.", "The crystal has moments on Cu, which has no U, and in our tests on such compounds the gap in r²SCAN+U was typically a third of HSE06's."]}, "run_times": {"this_property": ["HSE06 single point with band energies (40 atoms, 16 k-points, bands at 7 k-points, spin-polarised): 5.5 min on 32 vCPUs (Intel Xeon).", "r²SCAN+U single point with independent-particle optics (40 atoms, 80 k-points, 349 bands, k·p interpolation between the k-points, spin-polarised): 11 min on 16 vCPUs (Intel Xeon).", "r²SCAN+U single point with independent-particle optics (40 atoms, 80 k-points, 1 k-point for the optics, 96 empty bands, spin-polarised): 22 min on 16 vCPUs (Intel Xeon).", "Together these used 12 vCPU-hours."]}}